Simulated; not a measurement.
{"formula": "Ba3As14", "space_group": "P2_1/c", "property": "point defect", "of": {"defect": "Sn on As's site", "site": ["As", "4e", 0.3438, 0.7183, 0.7202]}, "method": {"name": "r²SCAN+rVV10 supercell at one k-point, searched from several starting structures in PBEsol, corrected for its size, and set against HSE06's band edges", "program": "VASP 6.6.1, with our DFT code for the band edges and the permittivity, and pydefect 0.10.1 for the correction", "known_error": "Twenty-four acceptors' levels were 0.26 eV from measured ones on average, and mostly too deep, and localised holes were up to 0.8 eV too deep; formation energies were 0.5 eV off for Schottky and Frenkel pairs, nearly all in halides, and a like calculation of neutral oxygen vacancies was 0.8 eV off."}, "notes": ["The remaining notes are on the crystal's structure and ground state.", "The gap in r²SCAN+rVV10 is typically 20 to 30% too narrow, by our tests."], "caution": "Some of these results are doubtful; see the notes after them.", "values": {"host_band_gap_eV": 1.76, "stable_charges": [0, -1], "further_charges_may_be_stable": true, "transition_levels": [{"charges": "0/-1", "above_valence_band_eV": 0.38, "below_conduction_band_eV": 1.38, "kind": "hole localised at the defect"}], "formation_energy_with_fermi_level_at_valence_band_top_eV": {"+1": 1.22, "0": 0.95, "-1": 1.33}, "formation_energy_with_fermi_level_in_mid_gap_eV": 0.45, "growth_for_these_energies": {"favours_the_defect": "most", "chemical_potentials_from_elements_at_0_K_eV": {"Sn": -0.14, "As": -0.04}, "in_equilibrium_with": ["solid BaAs₃ from the Materials Project", "solid SnAs from the Materials Project"]}, "unpaired_electrons": {"0": 1, "-1": 0}}, "structure": {"cell": {"a": 6.866, "b": 13.671, "c": 12.18, "beta": 124.09}, "sites": [["Ba", "2a", 0, 0, 0], ["Ba", "4e", 0.1816, 0.1565, 0.3742], ["As", "4e", 0.0409, 0.1437, 0.639], ["As", "4e", 0.2587, 0.2213, 0.1322], ["As", "4e", 0.2932, 0.5031, 0.1855], ["As", "4e", 0.3155, 0.079, 0.8724], ["As", "4e", 0.3438, 0.7183, 0.7202], ["As", "4e", 0.3539, 0.686, 0.5265], ["As", "4e", 0.3899, 0.5595, 0.8238]], "relaxed_in": "r²SCAN+rVV10", "starting_structure": "a measured one from the Crystallography Open Database"}, "ground_state": {"method": "r²SCAN+rVV10", "program": "our DFT code", "energy_above_hull_meV_per_atom": 0, "magnetic_order": "none"}, "notes_on_the_results": {"notes": ["Charges from +1 to −1 were calculated, in a supercell of 68 atoms whose images lie 12.2 Å apart. There, at one mean-value k-point, away from Γ, VASP relaxed eleven defect structures with PBEsol, and then, with r²SCAN+rVV10, the best at each charge that the defect held. A relaxation stops, often at its first step in the second functional, once it is predicted to gain under 4 meV more in the first or 8 meV in the second, and that gain is counted. One that runs out of steps may have up to 50 meV left. The size correction (after Kumagai and Oba) uses a static permittivity of 13.7 to 18.0 by axis. Of three sites it is on the one that is lowest at a charge of −1, by 0.03 and 0.74 eV in PBEsol. Its other charges were started only there, and on another site its levels may differ. Of the seven sites that As has, only three were calculated.", "Aligned by the mean electrostatic potential, HSE06's valence-band top lies 0.18 eV below r²SCAN+rVV10's, and its conduction-band bottom 0.20 eV above r²SCAN+rVV10's, whose gap is 1.38 eV with the supercell's settings. Unless it is said below, a deep level stays put while those edges move, so its depth changes by that edge's shift.", "At the level (0/−1) the hole is localised on a single Sn (one with 3 As neighbours). Its energy is taken from the orbital that it empties, in the distorted cell with that orbital filled, since r²SCAN would spread it out, and moves with the valence-band top from r²SCAN to HSE06. In our tests holes that spread this far over their neighbours came out 0.2 to 0.3 eV too deep in a cell of the usual size. It isn't known whether the defect can turn positive, since no starting structure put a second hole into the first one's distortion.", "At a charge of −1, it has 3 As at 2.63 to 2.70 Å, where As had 3 As at 2.43 Å. At a charge of 0 the defect has the localised hole. 29% of its orbital is on one Sn, with 6% on one As nearby. The Sn's 3 bonds to As, of 2.63 to 2.70 Å, shorten by between 0.01 and 0.04 Å.", "The following capture's numbers are only for information, and aren't settled, since the carrier is loosely trapped, and in GaN such a one's emission came out 0.8 eV too low. At a charge of 0 the defect can capture an electron from the conduction-band bottom, which frees 1.38 eV. The atoms then move, by 4.1 amu^½ Å in mass-weighted distance, and give 0.19 eV to phonons, so the emission peaks at 1.19 eV. Of that relaxation, 0.05 eV is the correction for the cell's size, mostly for the ions' polarisation beyond it. The motion and its forces are only those within the cell. By the forces that set off that motion, the phonons' mean energy is 15 meV, and so the Huang–Rhys factor is 13. That makes the band 0.12 eV wide at half its height in the cold, and 0.24 eV at 300 K. The two states' parabolas cross 1.8 eV up, which is the classical barrier to capture without light. Any error in HSE06's gap passes into these energies.", "With the Fermi level less than 0.43 eV below the conduction-band bottom its energy is below zero, so it would form until it had pushed the Fermi level back.", "At a charge of +1, where it isn't stable, the last carriers may be the band's own, which only so small a cell holds near the defect. Only the nearest neighbours are listed, so longer bonds may be left out."]}, "run_times": {"this_property": ["Our DFT code, r²SCAN single point (34 atoms, 12 k-points): 34 s on 4 vCPUs (AMD EPYC).", "Our DFT code, r²SCAN single point (34 atoms, 54 k-points): 30 s on 16 vCPUs (AMD EPYC).", "Our DFT code, r²SCAN single point with band energies, 3 runs (34 atoms, 12 k-points): from 56 s (bands at 49 k-points) to 66 s (bands at 55 k-points) on 16 vCPUs (AMD EPYC), summing to 3.1 min.", "Our DFT code, HSE06 single point with band energies (34 atoms, 6 k-points, bands at 6 k-points): 6.6 min on 32 vCPUs (AMD EPYC).", "Our DFT code, r²SCAN single point with band energies (34 atoms, 24 k-points, bands at 4 k-points): 23 s on 16 vCPUs (AMD EPYC).", "Our DFT code, r²SCAN DFPT Γ-point phonons, permittivity and Born charges with their ground state (34 atoms, 36 k-points, 60-point k-mesh for the density and further k-points of its own for the field's response): 13 min on 16 vCPUs (AMD EPYC).", "pydefect, finite-size charge corrections, 28 runs: 2 to 3 s each on 4 vCPUs (AMD EPYC), summing to 65 s.", "Its runs, timed or not, include those on the perfect crystal, and any on an element, but not those behind its hull of competing phases."]}}